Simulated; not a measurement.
{"formula": "MoS2", "space_group": "R3m", "property": "vacancy", "of": {"defect": "Mo vacancy", "charge": 0}, "method": {"name": "r²SCAN+rVV10 supercell, relaxed in a fixed cell", "program": "dft", "known_error": "In 25 pure metals the vacancy's energy was 0.3 eV from the measured one on average and up to 1.1 eV off, and five vacancies other than O's in compounds with a gap were 0.2 to 1.1 eV too low; no alloy or metallic compound was checked, and of magnetic compounds only two oxides, whose O vacancies were 0.3 and 0.9 eV too high."}, "notes": ["It is in a supercell of 75 atoms that repeats every 11.1 Å.", "In the compound the chemical potential of Mo is at most its element's, and wherever it is lower, the vacancy costs less by as much.", "This functional tends to spread holes that may really be localised, with a distortion and a deep level, and no starting structure was made to localise a single one.", "Only the neutral defect was calculated, though in a crystal with a gap a charged one may cost less."], "caution": "Some of these results are doubtful; see the notes after them.", "structure": {"cell": {"a": 3.175, "c": 18.582}, "sites": [["Mo", "3a", 0, 0, 0], ["S", "3a", 0, 0, 0.2497], ["S", "3a", 0, 0, 0.417]], "relaxed_in": "r²SCAN+rVV10", "starting_structure": "a measured one from the Crystallography Open Database"}, "values": {"formation_energy_with_its_atom_put_in_its_element_eV": 7.35, "the_same_with_no_atom_moved_eV": 7.68, "element_as": "bcc Mo (space group Im-3m)", "change_of_net_moment_muB": 0.0}, "ground_state": {"method": "r²SCAN+rVV10", "program": "dft", "energy_above_hull_meV_per_atom": 0, "magnetic_order": "none"}, "notes_on_the_results": {"notes": ["Relaxing moves the nearest atoms: 6 S by between 0.77 Å inwards and 0.10 Å outwards. The only distance that shortens by 0.4 Å or more, to under 3.6 Å, is S–S, from 3.11 to 2.05 Å.", "The crystal's gap in r²SCAN+rVV10 is 1.02 eV, and the vacancy leaves 4.0 holes in the valence band or near it. Electrons or holes crowd the band of so small a cell, and an estimate of that, 0.24 eV, has been taken off the energy. Even so, the vacancy's energy can lie 0.5 eV from a lone one's.", "A learned potential (PET-OMat) gave DFT its first guess. It also pushed the atoms around this vacancy to look for other minima, and the lowest that it reached in that way led DFT to the form that counts. Such a search can miss a still lower one. Six further starting structures for DFT had a new bond or two between the vacancy's anions. Those gave no clearly lower form. Also relaxed: the same site from its first guess, 0.11 eV higher, but 0.13 eV lower without our estimates for crowded bands (its largest move is S's 0.06 Å); the same site from a starting structure with bonded anions, 0.63 eV higher (its largest move is S's 0.56 Å and its shortest new contact is S–S at 2.08 Å).", "The remaining notes are on the crystal's structure and ground state.", "At its size, the gap in r²SCAN+rVV10 is typically 20 to 40% too narrow, by our tests, and can be under half the real one."]}, "run_times": {"this_property": ["The learned potential PET-OMat, relaxations of a supercell with a vacancy (74 atoms, 1 defect position): 27 s on 16 vCPUs (Intel Xeon).", "r²SCAN+rVV10 relaxation in a fixed cell, 9 runs (4 k-points): from 20 s (75 atoms, 4 steps) to 75 s (74 atoms, 15 steps) on 16 vCPUs (AMD EPYC), summing to 5.5 min.", "r²SCAN+rVV10 single point, 18 runs (74 atoms): from 20 s (4 k-points, spin-polarised) to 52 s (3×3×3 k-mesh) on 16 vCPUs (AMD EPYC), summing to 10 min.", "r²SCAN+rVV10 single point, 3 runs: from 3 s (3 atoms, 675 k-points) to 34 s (74 atoms, 4 k-points) on 4 vCPUs, summing to 41 s.", "Together these used 4.4 vCPU-hours.", "Its runs, timed or not, include those on the perfect crystal, but not any shared ones behind its element's energy."]}}